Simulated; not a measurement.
{"formula": "AgBi3O2(PO4)2", "space_group": "P1", "property": "band gap under pressure", "method": {"name": "r²SCAN, from cells of slightly less and more volume with the shape and atoms relaxed, at 0 K", "program": "dft", "known_error": "In our tests of r²SCAN on nine mostly stiff crystals without moments, the gap's dE/d ln V was on average 1.0 eV from the measured one and its dE/dP 7 meV per GPa, though a soft crystal's error per GPa can be many times that."}, "notes": ["The slopes leave out spin–orbit coupling, which can change them.", "The remaining notes are on the crystal's structure and ground state.", "r²SCAN puts Cu's and Ag's filled d levels too high, so such a compound's gap is typically 0.8 to 1.5 eV too narrow, and can close.", "With spin–orbit coupling a gap in r²SCAN is usually too narrow, so it needn't be nearer the real one than the gap without."], "caution": "Some of these results are doubtful; see the notes after them.", "values": {"gap_slope_with_pressure_meV_per_GPa": null, "gap_slope_with_log_volume_eV": null, "least_direct_gap_slope_with_log_volume_eV": -2.26, "hydrostatic_bulk_modulus_GPa": 56.7}, "structure": {"cell": {"a": 5.673, "b": 6.636, "c": 6.885, "alpha": 105.64, "beta": 109.56, "gamma": 99.34}, "sites": [["Ag", "1a", 0, 0, 0], ["Bi", "1a", 0.18, 0.5857, 0.072], ["Bi", "1a", 0.4304, 0.1922, 0.7336], ["Bi", "1a", 0.7499, 0.4104, 0.327], ["P", "1a", 0.3911, 0.6506, 0.6555], ["P", "1a", 0.8098, 0.9665, 0.4295], ["O", "1a", 0.2112, 0.6411, 0.4251], ["O", "1a", 0.2132, 0.5123, 0.7303], ["O", "1a", 0.3527, 0.3189, 0.064], ["O", "1a", 0.5036, 0.8876, 0.8157], ["O", "1a", 0.5965, 0.0818, 0.4408], ["O", "1a", 0.6054, 0.5406, 0.6436], ["O", "1a", 0.6696, 0.7254, 0.2754], ["O", "1a", 0.8249, 0.3502, 0.0138], ["O", "1a", 0.9751, 0.0839, 0.3334], ["O", "1a", 0.9912, 0.9746, 0.6555]], "relaxed_in": "r²SCAN", "starting_structure": "a guess, made by putting other elements into another crystal's structure, and relaxing or resizing it with learned potentials"}, "ground_state": {"method": "r²SCAN", "program": "dft", "energy_above_hull_meV_per_atom": 5, "band_gap_eV": 2.65, "band_gap_with_spin_orbit_eV": 2.19, "magnetic_order": "none"}, "notes_on_the_results": {"notes": ["With 2% less and more volume (steps of 0.02 in ln V), and the shape and atoms relaxed, the pressure changes by +1.18 and −1.09 GPa, which is a bulk modulus of 56.7 GPa. Each 1% of volume changes a by 0.42%, b by 0.27% and c by 0.21%, and the angles too.", "The r²SCAN gap changes by +45 meV when squeezed and by −35 meV when stretched. Those make no single slope. The squeezed side alone gives a dE/d ln V of −2.27 eV and the stretched side −1.75, and neither counts as a result.", "The least direct gap changes by +48 meV when squeezed and by −42 meV when stretched, so its dE/d ln V is −2.26 eV and its dE/dP is 39.8 meV per GPa."]}, "run_times": {"this_property": ["r²SCAN relaxation in a fixed cell, 11 runs (16 atoms, 180 k-points): from 39 s (4 steps) to 95 s (8 steps) on 16 vCPUs (AMD EPYC), summing to 13 min.", "r²SCAN single point with band energies, 3 runs (16 atoms, 48 k-points, bands at 78 k-points): 11 to 12 s each on 16 vCPUs (AMD EPYC), summing to 34 s.", "Together these used 3.6 vCPU-hours."]}}